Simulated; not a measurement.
{"formula": "CaAg2O4", "space_group": "I4_1/a", "property": "point defect", "of": {"defect": "Li on Ca's site"}, "method": {"name": "HSE06 supercell at one k-point, with the atoms held where r²SCAN left them after a search in PBEsol, and corrected for its size", "program": "VASP 6.6.1, with our DFT code for the band gap and the permittivities, and pydefect 0.10.1 for the correction", "known_error": "Only two deep acceptors' levels were checked, which were 0.06 and 0.13 eV deeper than measured; it binds localised holes less deeply than our study in r²SCAN, by up to 2 eV in the widest gaps."}, "notes": ["Charges from +1 to −1 were calculated, in a supercell of 70 atoms whose images lie 10.1 Å apart. There, at one mean-value k-point, away from Γ, VASP relaxed ten defect structures with PBEsol, and then, with r²SCAN, the best at each charge that the defect held. A relaxation stops, often at its first step in the second functional, once it is predicted to gain under 4 meV more in the first or 8 meV in the second, and that gain is counted. One that runs out of steps may have up to 50 meV left. The size correction (after Kumagai and Oba) uses a static permittivity of 10.5 to 13.5 by axis.", "Only the nearest neighbours are listed, so longer bonds may be left out.", "The remaining notes are on the crystal's structure and ground state.", "In our tests on oxides and fluorides of Cu or Ag that is beyond divalent, the gap in r²SCAN was typically 45 to 65% narrower than HSE06's, which may itself be too wide."], "caution": "Some of these results are doubtful; see the notes after them.", "structure": {"origin_choice": 2, "cell": {"a": 5.939, "c": 10.056}, "sites": [["Ag", "8c", 0, 0, 0], ["Ca", "4b", 0, 0.25, 0.625], ["O", "16f", 0.1488, 0.0456, 0.8233]], "relaxed_in": "r²SCAN", "starting_structure": "a calculated one from the Materials Project"}, "values": {"host_band_gap_eV": 2.48, "stable_charges": [0, -1], "further_charges_may_be_stable": true, "transition_levels": [{"charges": "0/-1", "above_valence_band_eV": 0.94, "below_conduction_band_eV": 1.54}]}, "ground_state": {"method": "r²SCAN", "program": "our DFT code", "energy_above_hull_meV_per_atom": 0, "magnetic_order": "none"}, "notes_on_the_results": {"notes": ["VASP then ran HSE06 on three of the defect's structures and on the perfect cell, with the atoms held. Those are the states that were stable in r²SCAN or might become so, and the hybrid hasn't tested any other charge. The valence-band top is the perfect cell's highest level, moved by r²SCAN's step from its k-point to the true top, and the gap of 2.5 eV is HSE06's by our DFT code.", "As the Fermi level rises through the gap, the defect's charge goes from 0 to −1. (0/−1) lies 0.94 eV above the valence-band top and 1.54 eV below the conduction-band bottom. No positive state was found to be stable in the gap (but no starting structure put a second hole into the first one's distortion).", "Counting from the valence-band top, the study from r²SCAN's energies, in the same gap, has (0/−1) at 0.55 eV. That study's energy at a charge of 0 isn't plain r²SCAN's, whose self-interaction tends to spread a carrier. The trapped hole's energy is taken from its orbital, as calculated in the same structure without that carrier.", "At a charge of −1, it has 8 O at 2.46 to 2.54 Å, where Ca had 8 O at 2.47 to 2.50 Å. At a charge of 0, with one unpaired electron and 79% of the atoms' spin on one O, it has 6 O at 2.12 to 2.59 Å, where Ca had 8 O at 2.47 to 2.50 Å (of which 2 O are now 2.74 to 3.03 Å away), and lies 0.4 Å off the site.", "At a charge of 0, HSE06 leaves a force of 0.8 eV/Å, net of any in the perfect cell, on an atom, so that state might gain up to some tenths of an eV by relaxing. With self-interaction taken out, the study in r²SCAN traps a hole 0.55 eV from the valence-band top, at a charge of 0. Methods can differ by half an eV or more on such a carrier, even on one structure.", "HSE06 often makes so wide a gap too narrow, by a few tenths of an eV or, in the widest, by over 2 eV, so levels may lie further from one edge or both than is given, and one just inside the true gap may be missed.", "The remaining notes are on the crystal's structure and ground state.", "Learned potentials relaxed some other structures of this formula and put them higher, and DFT didn't calculate them, so one may still be lower."]}, "run_times": {"this_property": ["Our DFT code, r²SCAN single point (14 atoms, 4×4×4 k-mesh): 6 s on 4 vCPUs (Intel Xeon Platinum 8488C).", "Our DFT code, HSE06 single point with band energies (14 atoms, 5×5×5 k-mesh, bands at 2 k-points): 89 s on 16 vCPUs (Intel Xeon).", "Our DFT code, r²SCAN single point with band energies (14 atoms, 5×5×5 k-mesh, bands at 4 k-points): 15 s on 4 vCPUs (Intel Xeon).", "Our DFT code, r²SCAN DFPT Γ-point phonons, permittivity and Born charges with their ground state (14 atoms, 128 k-points, further k-points of its own for the field's response): 41 s on 16 vCPUs (AMD EPYC).", "pydefect, finite-size charge corrections, 17 runs: 2 to 3 s each on 4 vCPUs (AMD EPYC), summing to 49 s.", "Its runs, timed or not, include those on the perfect crystal, and the semilocal search for the defect's structures."]}}